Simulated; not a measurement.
{"title": "GeH₄(g) + H* → GeH₃* + H₂(g), at a surface Si atom that is rebonded to a step on H-covered Si(001)-2×1 with rebonded SB steps", "sort": "exchange with a surface group", "process": "epitaxy on Si from the vapour, or its doping, pretreatment or contamination", "equation": "GeH₄(g) + H* → GeH₃* + H₂(g)", "surface": "H-covered Si(001)-2×1 with rebonded SB steps: a strip of the top layer, three dimers long, that repeats every eight surface spacings. The steps cross its dimer rows, and the lower terrace's first atoms are bonded to their edges. Each dangling bond bears H. The site is a surface Si atom that is rebonded to a step. In the equation, * marks a group on the surface.", "molecules": ["germane"], "series": [{"series": "exchange with a surface group, as the face changes (reaction: GeH₄(g) + H* → GeH₃* + H₂(g); crystal: Si; cover of the other sites: H)", "what_changes": "the face", "here": "(001)-2×1 with rebonded SB steps, at a surface Si atom that is rebonded to a step"}, {"series": "exchange with a surface group, as the reaction changes (crystal: Si; face: (001)-2×1 with rebonded SB steps; cover of the other sites: H; at a surface Si atom that is rebonded to a step)", "what_changes": "the reaction", "here": "GeH₄(g) + H* → GeH₃* + H₂(g)"}], "method": {"slab": "The slab has 7 atomic layers, and was built at the bulk's r²SCAN+rVV10 lattice constants. Its lowest two layers are held, as is the underside's ending of H. The top's reconstruction and cover were chosen, and weren't tested against others. For this record DFT relaxed all but the 128 held atoms of the slab's 296 (Si₂₀₄H₉₂), in a periodic cell of 15.37 by 30.75 Å at 90° (4.73 nm²) that is 30 Å high.", "dft": "Plane-wave PAW DFT in our DFT code, with a cutoff of 510 eV (around which the plane waves fade out), the single k-point (0.25, 0.25), Gaussian smearing of 0.02 eV and a dipole correction. Each gas is one molecule in a box, at the same cutoff. Structures were converged on r²SCAN+rVV10's own forces, to 0.03 eV/Å unless a doubt says otherwise, by our optimiser, in which a learned potential only chooses the next point. Each energy is then a single point with a search for lower electronic states, magnetic ones included. The values in HSE06-D3(BJ), rev-vdW-DF2, RPBE and ωB97M-V are such single points on r²SCAN+rVV10's structures, and not those methods' own minima or saddles. RPBE has no dispersion term, so can put a state that dispersion binds, as it does a large adsorbed molecule, far too high. The values on a finer k-mesh are single points on the same structures.", "search": "Paths were searched with the potential PET-MAD (PET-MAD-S 1.6, learned from r²SCAN without spin), with D3(BJ) added. From 2 choices of reacting atoms it relaxed 176 poses with the bonds half made, tried to climb from 18 of them to saddles, and drove the bonds from 10 other starts, and found 13 paths, repeats included. The choices were of these sorts: the two bonds swap partners; the molecule's Ge atom gives one of its own H atoms to the leaving group, and takes the surface's. 5 of the lowest paths were then tried in DFT. The record gives one that runs downhill from the gas if there is one, and otherwise the lowest, preferring those without side reactions. Each saddle has a negative curvature in DFT, and was followed down on both sides. A lower path, or another reaction altogether, may exist. Any barrier between the gas and the path's start wasn't searched for in DFT.", "clusters": "A value “on a cluster” is the slab's in ωB97M-V, plus the named method's less ωB97M-V's on H14GeSi4, which is cut from each structure around the reacting atoms, with H on its 9 cut bonds. A gas is its own cluster. Those runs are our DFT code's, all-electron and scalar-relativistic, with the functionals in x2c-TZVPPall with added diffuse functions, and with no counterpoise correction. CCSD(T) is on restricted Hartree–Fock orbitals, with a frozen core and frozen natural orbitals, in x2c-TZVPPall, and MP2 adds the step to x2c-QZVPPall with diffuse functions, without extrapolating. Whatever the cluster leaves out, such as most of a molecule's binding by dispersion, stays the hybrid's. As a test of the cut, the change from r²SCAN+rVV10 to ωB97M-V in the barrier differs by 0.02 eV between cluster and slab, or 1% of that value.", "zero_point_terms": "They are harmonic, from the vibrations of 10 atoms at and around the reacting bonds, with all the others held. Each is for r²SCAN+rVV10's own states, and needn't suit a method whose value is between others.", "warnings": "The optimiser's points go through the program's interface for dynamics, which can warn of a trajectory's energy whenever the search jumps to an unrelated structure. A real change of electronic state at a given structure shows against its single point, and is then listed as a doubt."}, "known_errors": ["This sort of step hasn't been checked against measurements. Where 17 of our saddles' energies from the gas were set against experiments, mostly for small molecules on silicon and metals, r²SCAN+rVV10 was off by 0.38 eV on average (70% of their mean size), and too low in 16. On the same structures the error was 0.30 eV (55%) in rev-vdW-DF2, 0.28 eV (51%) in RPBE.", "In 94 random steps of this kind, a second search with two to four times the tries found a path more than 0.1 eV lower, or one with no barrier, in 6, where barriers averaged 1.0 eV. Six slower ones hadn't ended, and neither search can find a mechanism that wasn't among its routes.", "On our structures, mostly of non-metals, VASP's single points repeated 133 of r²SCAN+rVV10's barriers to 0.008 eV on average (1% of their mean size), and 159 reaction energies to 0.012 eV (1%). A finer k-mesh moved such values by under 0.01 eV on average (under 1%), and by 0.17 eV at most.", "Energies are electronic ones, extrapolated to no smearing, with no zero-point, thermal or entropy terms and no spin–orbit coupling. They hold for this slab and coverage, and the slab's size wasn't varied for this case."], "reacting_bonds": {"site_and_mechanism": "the molecule's Ge atom gives one of its own H atoms to the leaving group, and takes the surface's", "bonds_to_form": ["Ge297–Si23", "Ge297–H295", "H299–H298"], "bonds_to_break": ["Ge297–H298", "Ge297–H299", "Si23–H295"]}, "outcome": "Two saddles were found on the path.", "values": [{"quantity": "barrier", "definition": "The energy of saddle 1 less that of the path's start. It's the path's largest rise from a minimum to a later saddle.", "eV": {"r²SCAN+rVV10": 2.03, "CCSD(T) on a cluster": 2.17, "HSE06-D3(BJ)": 2.08, "rev-vdW-DF2": 1.9, "RPBE": 1.99, "ωB97M-V": 2.19, "r²SCAN+rVV10 on a finer k-mesh": 2.03}, "agreement": "The slab's 4 methods with dispersion span 0.29 eV, or 14% of r²SCAN+rVV10's value.", "zero_point_term_to_add_eV": {"r²SCAN+rVV10": -0.11}}, {"quantity": "saddle's energy from the gas", "definition": "The energy of saddle 1 less that of the reactants apart. It's negative where the saddle lies below the gas's level.", "eV": {"r²SCAN+rVV10": 1.82, "CCSD(T) on a cluster": 1.9, "HSE06-D3(BJ)": 1.79, "rev-vdW-DF2": 1.69, "RPBE": 2.12, "ωB97M-V": 1.91, "r²SCAN+rVV10 on a finer k-mesh": 1.82}, "agreement": "The slab's 4 methods with dispersion agree on the sign, and span 0.22 eV, or 12% of r²SCAN+rVV10's value. RPBE, without dispersion, has the same sign as r²SCAN+rVV10.", "zero_point_term_to_add_eV": {"r²SCAN+rVV10": -0.09}}, {"quantity": "reverse barrier", "definition": "The energy of saddle 1 less that of the path's end. It's the largest such rise on the way back from the path's end.", "eV": {"r²SCAN+rVV10": 2.11, "CCSD(T) on a cluster": 2.19, "HSE06-D3(BJ)": 2.19, "rev-vdW-DF2": 2.04, "RPBE": 2.23, "ωB97M-V": 2.16, "r²SCAN+rVV10 on a finer k-mesh": 2.11}, "agreement": "The slab's 4 methods with dispersion span 0.15 eV, or 7% of r²SCAN+rVV10's value.", "zero_point_term_to_add_eV": {"r²SCAN+rVV10": -0.01}}, {"quantity": "largest rise", "definition": "Each method's own largest rise from one state to a later one, between the reactants and the products, among the states that it calculated. In r²SCAN+rVV10 it's from the path's start to saddle 1.", "eV": {"r²SCAN+rVV10": 2.03, "CCSD(T) on a cluster": 2.17, "HSE06-D3(BJ)": 2.08, "rev-vdW-DF2": 1.9, "RPBE": 2.12, "ωB97M-V": 2.19, "r²SCAN+rVV10 on a finer k-mesh": 2.03}, "agreement": "The slab's 4 methods with dispersion span 0.29 eV, or 14% of r²SCAN+rVV10's value.", "zero_point_term_to_add_eV": {"r²SCAN+rVV10": -0.11}}, {"quantity": "adsorption energy", "definition": "The energy of the path's start less that of the reactants apart. It's negative where the gas binds, before it reacts. Only places near the reacting sites were searched.", "eV": {"r²SCAN+rVV10": -0.21, "CCSD(T) on a cluster": -0.27, "HSE06-D3(BJ)": -0.29, "rev-vdW-DF2": -0.2, "RPBE": 0.13, "ωB97M-V": -0.28, "r²SCAN+rVV10 on a finer k-mesh": -0.21}, "agreement": "The slab's 4 methods with dispersion agree on the sign, and span 0.09 eV, or 43% of r²SCAN+rVV10's value. RPBE, without dispersion, has the opposite sign to r²SCAN+rVV10.", "zero_point_term_to_add_eV": {"r²SCAN+rVV10": 0.02}}, {"quantity": "reaction energy", "definition": "The energy of the products apart less that of the reactants apart. It's negative where the step releases energy. The surface after was relaxed from this path's end, and may not be in its lowest form.", "eV": {"r²SCAN+rVV10": -0.29, "CCSD(T) on a cluster": -0.28, "HSE06-D3(BJ)": -0.4, "rev-vdW-DF2": -0.34, "RPBE": -0.1, "ωB97M-V": -0.24, "r²SCAN+rVV10 on a finer k-mesh": -0.29}, "agreement": "The slab's 4 methods with dispersion agree on the sign, and span 0.16 eV, or 55% of r²SCAN+rVV10's value. RPBE, without dispersion, has the same sign as r²SCAN+rVV10.", "zero_point_term_to_add_eV": {"r²SCAN+rVV10": -0.11}}, {"quantity": "reaction energy before anything leaves", "definition": "The energy of the path's end less that of the reactants apart.", "eV": {"r²SCAN+rVV10": -0.29, "CCSD(T) on a cluster": -0.29, "HSE06-D3(BJ)": -0.4, "rev-vdW-DF2": -0.34, "RPBE": -0.11, "ωB97M-V": -0.25, "r²SCAN+rVV10 on a finer k-mesh": -0.29}, "agreement": "The slab's 4 methods with dispersion agree on the sign, and span 0.15 eV, or 52% of r²SCAN+rVV10's value. RPBE, without dispersion, has the same sign as r²SCAN+rVV10.", "zero_point_term_to_add_eV": {"r²SCAN+rVV10": -0.08}}, {"quantity": "desorption energy of what leaves", "definition": "The energy of the products apart less that of the path's end. It includes the surface's relaxation afterwards, and no barrier to it was searched for.", "eV": {"r²SCAN+rVV10": 0.0, "CCSD(T) on a cluster": 0.0, "HSE06-D3(BJ)": 0.0, "rev-vdW-DF2": 0.0, "RPBE": 0.0, "ωB97M-V": 0.0, "r²SCAN+rVV10 on a finer k-mesh": 0.0}, "agreement": "The slab's 4 methods with dispersion span 0.00 eV.", "zero_point_term_to_add_eV": {"r²SCAN+rVV10": -0.02}}], "rate_constants": {"about": "log₁₀ of rates in s⁻¹ over one saddle at one site, by harmonic transition-state theory. Each takes its method's energies, and r²SCAN+rVV10's quantum vibrations of the atoms that the zero-point terms cover, with those under 50 cm⁻¹ raised to that. The spread is that of the methods with dispersion. It isn't the whole error, since tunnelling, other paths, anharmonic motion and the other atoms' entropy are left out. None is given where a barrier is too low for the theory, or from a molecule that the method binds by under 3kT. They haven't been checked against measurements, and aren't rates of growth or etching.", "tables": [{"of": "From the gas over saddle 1. It's for a free site and an ideal gas at 1 Torr, and holds while adsorbed molecules mostly desorb again. None is given where they would mostly fill the site.", "rates": [{"celsius": 400, "log10_per_second": {"r²SCAN+rVV10": -8.7, "CCSD(T) on a cluster": -9.3, "HSE06-D3(BJ)": -8.4, "rev-vdW-DF2": -7.7, "RPBE": -11.0, "ωB97M-V": -9.4}, "spread_in_decades": 1.7}, {"celsius": 600, "log10_per_second": {"r²SCAN+rVV10": -5.4, "CCSD(T) on a cluster": -5.9, "HSE06-D3(BJ)": -5.3, "rev-vdW-DF2": -4.7, "RPBE": -7.2, "ωB97M-V": -6.0}, "spread_in_decades": 1.3}, {"celsius": 800, "log10_per_second": {"r²SCAN+rVV10": -3.4, "CCSD(T) on a cluster": -3.8, "HSE06-D3(BJ)": -3.2, "rev-vdW-DF2": -2.8, "RPBE": -4.8, "ωB97M-V": -3.8}, "spread_in_decades": 1.0}, {"celsius": 1000, "log10_per_second": {"r²SCAN+rVV10": -1.9, "CCSD(T) on a cluster": -2.2, "HSE06-D3(BJ)": -1.8, "rev-vdW-DF2": -1.4, "RPBE": -3.1, "ωB97M-V": -2.3}, "spread_in_decades": 0.9}]}, {"of": "From the path's start over saddle 1. The molecule can desorb instead, so this doesn't rank gases by how readily they react.", "rates": [{"celsius": 400, "log10_per_second": {"r²SCAN+rVV10": -1.2, "CCSD(T) on a cluster": -2.3, "HSE06-D3(BJ)": -1.6, "rev-vdW-DF2": -0.2, "RPBE": null, "ωB97M-V": -2.4}, "spread_in_decades": 2.2}, {"celsius": 600, "log10_per_second": {"r²SCAN+rVV10": null, "CCSD(T) on a cluster": 1.4, "HSE06-D3(BJ)": 1.9, "rev-vdW-DF2": null, "RPBE": null, "ωB97M-V": 1.2}}]}]}, "notes": ["Where two minima follow each other on the path, the saddle between them wasn't located. They can differ in conformation or in bonding."], "states": {"about": "All of these are r²SCAN+rVV10's, unless a key names another method. An atom's number is its place in the cell, and a bonded neighbour is any atom within about 1.3 times the sum of the covalent radii, which at a saddle can be a mere contact. Energies count from the surface before the step, with any arriving gas far away. An imaginary wavenumber is from DFT's curvature along a direction that the optimiser's model gave, so its size is a lower limit. Stiff vibrations are the harmonic ones above 1300 cm⁻¹, of the atoms around the reacting bonds alone. Bader's charges are left out where their basins were doubtful, and on a slab with covalent bonds between like atoms, where their signs can mislead. Löwdin's are on another scale, and are too positive by the electrons that their orbitals miss, as their mean shows. A slab's gap and edges are those of the whole thin slab at its k-points, surface states and underside included, so they aren't the material's own. Those points omit Γ, so they can overstate even the slab's gap, and serve only to compare states. Where a molecule has no bound empty level, its LUMO is a state of its box. The dipole is the whole cell's, and is positive where its positive end is on top.", "in_order": [{"state": "the surface before the step", "is": "a minimum", "lengths_Å": {"Si23–H295": 1.49}, "stiff_vibrations_per_cm": [2156], "bonded_neighbours_Å": {"Si23": "H295 1.49, Si55 2.38, Si54 2.40, Si27 2.50", "H295": "Si23 1.49"}, "loewdin_charges_e": {"Si23": 0.17, "H295": -0.04, "mean of all atoms": 0.04}, "gap_eV": {"r²SCAN+rVV10": 1.42, "HSE06-D3(BJ)": 1.85}, "band_edges_from_the_vacuum_eV": {"r²SCAN+rVV10": {"highest_filled": -5.29, "lowest_empty": -3.87}, "HSE06-D3(BJ)": {"highest_filled": -5.52, "lowest_empty": -3.67}}, "dipole_e_Å": 0.47}, {"state": "the arriving gas", "is": "a molecule of GeH₄", "lengths_Å": {"H299–H298": 2.48, "Ge297–H298": 1.52, "Ge297–H299": 1.52}, "stiff_vibrations_per_cm": [2165, 2175, 2176, 2176], "bonded_neighbours_Å": {"Ge297": "H298 1.52, H301 1.52, H300 1.52, H299 1.52", "H298": "Ge297 1.52", "H299": "Ge297 1.52"}, "loewdin_charges_e": {"Ge297": 0.39, "H298": -0.04, "H299": -0.04, "mean of all atoms": 0.04}, "homo_lumo_gap_eV": {"r²SCAN+rVV10": 8.5, "HSE06-D3(BJ)": 8.66}}, {"state": "the path's start", "is": "a minimum", "energy_eV": -0.21, "lengths_Å": {"Ge297–Si23": 4.21, "Ge297–H295": 3.27, "H299–H298": 2.48, "Ge297–H298": 1.53, "Ge297–H299": 1.52, "Si23–H295": 1.49}, "stiff_vibrations_per_cm": [2128, 2150, 2160, 2171, 2171], "bonded_neighbours_Å": {"Si23": "H295 1.49, Si55 2.39, Si54 2.39, Si27 2.50", "H295": "Si23 1.49", "Ge297": "H301 1.52, H300 1.52, H299 1.52, H298 1.53", "H298": "Ge297 1.53", "H299": "Ge297 1.52"}, "loewdin_charges_e": {"Si23": 0.17, "H295": -0.06, "Ge297": 0.37, "H298": -0.08, "H299": -0.03, "mean of all atoms": 0.04}, "gap_eV": {"r²SCAN+rVV10": 1.43, "HSE06-D3(BJ)": 1.86}, "dipole_e_Å": 0.51}, {"state": "saddle 1", "is": "a saddle", "energy_eV": 1.82, "lengths_Å": {"Ge297–Si23": 3.78, "Ge297–H295": 2.99, "H299–H298": 1.27, "Ge297–H298": 1.55, "Ge297–H299": 1.71, "Si23–H295": 1.5}, "angles_deg": {"H298–Ge297–Si23": 139, "H299–Ge297–Si23": 174, "H295–Si23–Ge297": 48, "H298–Ge297–H295": 161, "H299–Ge297–H295": 154, "Si23–H295–Ge297": 110, "Ge297–H298–H299": 74, "Ge297–H299–H298": 61}, "imaginary_wavenumber_per_cm": 1163, "stiff_vibrations_per_cm": [1566, 2063, 2130, 2141, 2158], "bonded_neighbours_Å": {"Si23": "H295 1.50, Si55 2.39, Si54 2.39, Si27 2.51", "H295": "Si23 1.50", "Ge297": "H301 1.52, H300 1.52, H298 1.55, H299 1.71", "H298": "Ge297 1.55", "H299": "Ge297 1.71"}, "loewdin_charges_e": {"Si23": 0.17, "H295": -0.06, "Ge297": 0.04, "H298": 0.09, "H299": 0.08, "mean of all atoms": 0.04}, "gap_eV": {"r²SCAN+rVV10": 1.43, "HSE06-D3(BJ)": 1.86}, "dipole_e_Å": 0.5}, {"state": "intermediate 1", "is": "a minimum", "energy_eV": 1.04, "lengths_Å": {"Ge297–Si23": 2.74, "Ge297–H295": 1.9, "H299–H298": 0.75, "Ge297–H298": 2.76, "Ge297–H299": 2.82, "Si23–H295": 1.56}}, {"state": "intermediate 2", "is": "a minimum", "energy_eV": 1.08, "lengths_Å": {"Ge297–Si23": 2.62, "Ge297–H295": 1.83, "H299–H298": 0.74, "Ge297–H298": 5.81, "Ge297–H299": 5.88, "Si23–H295": 1.6}}, {"state": "saddle 2", "is": "a saddle", "energy_eV": 1.17, "lengths_Å": {"Ge297–Si23": 2.43, "Ge297–H295": 1.71, "H299–H298": 0.74, "Ge297–H298": 5.74, "Ge297–H299": 5.81, "Si23–H295": 1.79}, "angles_deg": {"H298–Ge297–Si23": 145, "H299–Ge297–Si23": 144, "H295–Si23–Ge297": 45, "H298–Ge297–H295": 167, "H299–Ge297–H295": 164, "Si23–H295–Ge297": 88, "Ge297–H298–H299": 92, "Ge297–H299–H298": 81}, "imaginary_wavenumber_per_cm": 248, "stiff_vibrations_per_cm": [1522, 2020, 2053, 4425], "bonded_neighbours_Å": {"Si23": "H295 1.79, Si55 2.39, Si54 2.42, Si27 2.54, Ge297 2.43", "H295": "Ge297 1.71, Si23 1.79", "Ge297": "H301 1.54, H300 1.54, H295 1.71, Si23 2.43", "H298": "H299 0.74", "H299": "H298 0.74"}, "loewdin_charges_e": {"Si23": 0.2, "H295": 0.02, "Ge297": 0.04, "H298": 0.04, "H299": 0.04, "mean of all atoms": 0.04}, "gap_eV": {"r²SCAN+rVV10": 1.39, "HSE06-D3(BJ)": 1.81}, "dipole_e_Å": 0.43}, {"state": "the path's end", "is": "a minimum", "energy_eV": -0.29, "lengths_Å": {"Ge297–Si23": 2.37, "Ge297–H295": 1.53, "H299–H298": 0.74, "Ge297–H298": 7.21, "Ge297–H299": 7.28, "Si23–H295": 3.25}, "stiff_vibrations_per_cm": [2113, 2129, 2135, 4425], "bonded_neighbours_Å": {"Si23": "Ge297 2.37, Si55 2.39, Si54 2.40, Si27 2.51", "H295": "Ge297 1.53", "Ge297": "H301 1.53, H300 1.53, H295 1.53, Si23 2.37", "H298": "H299 0.74", "H299": "H298 0.74"}, "loewdin_charges_e": {"Si23": 0.06, "H295": -0.04, "Ge297": 0.25, "H298": 0.04, "H299": 0.04, "mean of all atoms": 0.04}, "gap_eV": {"r²SCAN+rVV10": 1.42, "HSE06-D3(BJ)": 1.85}, "dipole_e_Å": 0.46}, {"state": "the surface after the step", "is": "a minimum", "lengths_Å": {"Ge297–Si23": 2.37, "Ge297–H295": 1.53, "Si23–H295": 3.24}, "stiff_vibrations_per_cm": [2114, 2128, 2131], "bonded_neighbours_Å": {"Si23": "Ge297 2.37, Si55 2.39, Si54 2.40, Si27 2.51", "H295": "Ge297 1.53", "Ge297": "H301 1.53, H300 1.53, H295 1.53, Si23 2.37"}, "loewdin_charges_e": {"Si23": 0.06, "H295": -0.04, "Ge297": 0.25, "mean of all atoms": 0.04}, "gap_eV": {"r²SCAN+rVV10": 1.42, "HSE06-D3(BJ)": 1.85}, "band_edges_from_the_vacuum_eV": {"r²SCAN+rVV10": {"highest_filled": -5.29, "lowest_empty": -3.87}, "HSE06-D3(BJ)": {"highest_filled": -5.53, "lowest_empty": -3.67}}, "dipole_e_Å": 0.46}, {"state": "the leaving gas", "is": "a molecule of H₂", "lengths_Å": {"H299–H298": 0.74}, "stiff_vibrations_per_cm": [4431], "bonded_neighbours_Å": {"H298": "H299 0.74", "H299": "H298 0.74"}, "loewdin_charges_e": {"H298": 0.04, "H299": 0.04, "mean of all atoms": 0.04}, "homo_lumo_gap_eV": {"r²SCAN+rVV10": 10.91, "HSE06-D3(BJ)": 11.48}}]}, "structures": {"about": "Positions in Å of the reacting groups and the atoms that hold them, with the vacuum along +z. The slab is periodic in its plane, so two bonded atoms may be printed a cell apart. The minima and saddles are r²SCAN+rVV10's.", "the path's start": "Si23 7.71 10.64 13.73; Si27 7.75 13.13 13.57; Si54 5.76 9.88 12.56; Si55 9.61 9.85 12.53; H295 7.72 10.15 15.14; Ge297 9.09 12.01 17.46; H298 9.72 12.31 16.11; H299 9.67 12.94 18.51; H300 7.59 12.22 17.36; H301 9.38 10.56 17.84", "saddle 1": "Si23 7.70 10.63 13.73; Si27 7.75 13.13 13.58; Si54 5.76 9.88 12.55; Si55 9.61 9.85 12.53; H295 7.69 10.12 15.13; Ge297 9.20 12.00 16.91; H298 10.13 13.17 17.37; H299 9.71 12.60 18.42; H300 7.80 12.23 17.45; H301 9.78 10.67 17.40", "saddle 2": "Si23 7.74 10.62 13.75; Si27 7.73 13.15 13.57; Si54 5.77 9.89 12.55; Si55 9.63 9.83 12.52; H295 7.25 9.34 14.90; Ge297 8.35 10.01 16.02; H298 11.46 11.47 20.62; H299 10.92 11.92 20.86; H300 7.16 9.99 17.01; H301 8.97 8.60 16.07", "the path's end": "Si23 7.71 10.64 13.75; Si27 7.75 13.14 13.56; Si54 5.77 9.88 12.56; Si55 9.61 9.85 12.53; H295 7.63 8.34 16.05; Ge297 7.71 9.87 15.99; H298 12.19 12.10 21.18; H299 11.70 12.60 21.43; H300 6.51 10.44 16.74; H301 8.98 10.32 16.71"}, "run_times": ["relaxations with the learned potential PET-MAD and D3(BJ) (296 atoms): 41 s on 8 vCPUs (AMD EPYC).", "search for the step's paths with the learned potential PET-MAD and D3(BJ) (301 atoms): 13,415 s on 16 vCPUs (Intel Xeon).", "r²SCAN+rVV10 relaxation in our DFT code, with the learned potential PET-MAD choosing the steps, 4 runs (296 to 301 atoms): 190 to 246 s each on 16 vCPUs (AMD EPYC).", "a run of our DFT code that needed more memory, 14 runs (296 to 301 atoms): 205 to 818 s each on 16 vCPUs (AMD EPYC, Intel Xeon).", "r²SCAN+rVV10 single point in our DFT code, with a search for lower electronic states, 11 runs (296 to 301 atoms): 194 to 2,845 s each on 32 vCPUs (AMD EPYC, Intel Xeon).", "r²SCAN+rVV10 relaxation of a molecule in our DFT code, with the learned potential PET-MAD choosing the steps, 2 runs (2 to 5 atoms): 17 to 18 s each on 8 vCPUs (AMD EPYC).", "r²SCAN+rVV10 single point of a molecule in our DFT code, with a search for lower electronic states, 4 runs (2 to 5 atoms): 19 to 29 s each on 8 vCPUs (AMD EPYC).", "r²SCAN+rVV10 search for saddles and their ends in our DFT code, with the learned potential PET-MAD choosing the steps (301 atoms): 7,544 s on 16 vCPUs (AMD EPYC).", "rev-vdW-DF2 single point of a molecule in our DFT code, with a search for lower electronic states, 2 runs (2 to 5 atoms): 11 to 14 s each on 8 vCPUs (AMD EPYC).", "RPBE single point of a molecule in our DFT code, with a search for lower electronic states, 2 runs (2 to 5 atoms): 6 to 8 s each on 8 vCPUs (AMD EPYC).", "HSE06-D3(BJ) single point of a molecule in our DFT code, with a search for lower electronic states, 2 runs (2 to 5 atoms): 14 to 16 s each on 8 vCPUs (AMD EPYC).", "ωB97M-V single point of a molecule in our DFT code, with a search for lower electronic states, 2 runs (2 to 5 atoms): 36 to 39 s each on 8 vCPUs (AMD EPYC).", "rev-vdW-DF2 single point in our DFT code, with a search for lower electronic states (296 atoms): 195 s on 32 vCPUs (AMD EPYC).", "RPBE single point in our DFT code, with a search for lower electronic states (296 atoms): 153 s on 32 vCPUs (AMD EPYC).", "HSE06-D3(BJ) single point in our DFT code, with a search for lower electronic states (296 atoms): 46 s on one H200.", "ωB97M-V single point in our DFT code, with a search for lower electronic states (296 atoms): 274 s on one H200.", "a run of our DFT code that needed more memory, 2 runs (296 to 299 atoms): 566 to 609 s each on 60 vCPUs (Intel Xeon).", "rev-vdW-DF2 single points on 5 structures in our DFT code, with a search for lower electronic states (301 atoms): 1,247 s on 32 vCPUs (AMD EPYC).", "RPBE single points on 5 structures in our DFT code, with a search for lower electronic states (301 atoms): 821 s on 32 vCPUs (AMD EPYC).", "HSE06-D3(BJ) single points on 5 structures in our DFT code, with a search for lower electronic states (301 atoms): 278 s on one H200.", "ωB97M-V single points on 5 structures in our DFT code, with a search for lower electronic states (301 atoms): 1,495 s on one H200.", "r²SCAN+rVV10 single points on 5 structures in our DFT code, with a search for lower electronic states (301 atoms): 6,306 s on 32 vCPUs (AMD EPYC).", "r²SCAN+rVV10 force constants by finite differences in our DFT code, 6 runs (296 to 301 atoms): 1,454 to 3,948 s each on 16 vCPUs (AMD EPYC).", "r²SCAN+rVV10 force constants by finite differences in our DFT code, 2 runs (2 to 5 atoms): 28 to 53 s each on 8 vCPUs (AMD EPYC).", "single points of a molecule or a capped cluster in HSE06-D3(BJ), ωB97M-V, r²SCAN+rVV10, in a triple-zeta basis, in our DFT code, 8 runs (2 to 19 atoms): 4 to 17 s each on 8 vCPUs (AMD EPYC, Intel Xeon).", "CCSD(T) of a molecule or a capped cluster in a triple-zeta basis, with MP2 in a quadruple-zeta one, in our DFT code, 3 runs (2 to 14 atoms): 5 to 68 s each on 8 vCPUs (AMD EPYC, Intel Xeon).", "CCSD(T) of a molecule or a capped cluster in a triple-zeta basis, with MP2 in a quadruple-zeta one, in our DFT code, 5 runs (17 to 19 atoms): 54 to 84 s each on 16 vCPUs (AMD EPYC, Intel Xeon)."]}